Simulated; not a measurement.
{"formula": "HfFeSi2", "space_group": "Pnma", "property": "Mössbauer parameters", "of": {"nucleus": "57Fe"}, "method": {"name": "r²SCAN", "program": "dft", "known_error": "In our tests its isomer shifts missed 37 measured ones by 0.07 mm/s on average, and its splittings were typically a quarter off, but far more in FeSi, FeP and FeSe and where d orbitals are nearly degenerate."}, "notes": ["The parameters are for atoms at rest. Velocities are for the γ ray of 14.41 keV. The splitting has the sign of eQVzz, for the excited level's tabulated quadrupole moment Q of +160 mb (Stone, IAEA, INDC(NDS)-0833, 2021).", "The isomer shift is against α-iron, at room temperature, from the density at the nucleus by a straight line that is fitted to the measured shifts of 37 sites.", "Spin–orbit coupling is left out, which can move the gradients at and beside Hf. In our tests it moved some heavy elements' by next to nothing, and Bi's in Bi₂Se₃ by over half.", "Where the asymmetry is near 1, the signs and Vzz's axis say little.", "The remaining notes are on the crystal's structure and ground state.", "r²SCAN puts the magnetic metals Cr, Fe and Co too low in energy beside many of their compounds, so one that has been made can seem unstable, most of all where that element is among its competing phases."], "caution": "The crystal's structure or ground state is in some doubt; see the notes after the results.", "structure": {"cell": {"a": 6.117, "b": 3.903, "c": 9.308}, "sites": [["Hf", "4c", 0.2234, 0.25, 0.1799], ["Fe", "4c", 0.0874, 0.25, 0.9031], ["Si", "4c", 0.257, 0.25, 0.4706], ["Si", "4c", 0.4567, 0.25, 0.8409]], "relaxed_in": "r²SCAN", "starting_structure": "a calculated one from the Alexandria database"}, "values": {"sites": {"Fe": {"isomer_shift_mm_per_s": 0.14, "quadrupole_splitting_mm_per_s": -0.52, "Vzz_1e21_V_per_m2": -2.81, "asymmetry": 0.86, "Vzz_axis": "at 60° to its shortest bond (to Si)"}}}, "ground_state": {"method": "r²SCAN", "program": "dft", "energy_above_hull_meV_per_atom": 45, "magnetic_order": "none"}, "notes_on_the_results": {"notes": ["By Löwdin's projections, Fe's d orbitals hold 7.15 electrons, and dxy + dx²−y² − (dxz + dyz)/2 − dz² is −0.06, with z along the axis of Vzz. These counts move charge from anions to cations, so they compare only between sites with like neighbours, and to about 0.03 electron. A positive imbalance makes Vzz more positive, but uneven p orbitals, which aren't counted, often outweigh it.", "The remaining notes are on the crystal's structure and ground state.", "Another structure of this formula, one from the Materials Project in space group Immm, lies 43 meV per atom below the crystal."]}, "run_times": {"this_property": ["r²SCAN single point with electric field gradients, 2 runs (16 atoms): 14 s (384 k-points) and 33 s (840 k-points) on 16 vCPUs (Intel Xeon).", "r²SCAN single point (16 atoms, 384 k-points): 26 s on 16 vCPUs (Intel Xeon).", "Together these used 19 vCPU-minutes."]}}